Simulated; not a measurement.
{"formula": "Ti4WCo3", "space_group": "P4/mmm", "property": "Bader charges", "method": {"name": "r²SCAN, with Bader's analysis of the density", "program": "our DFT code", "known_error": "In our tests on over 100 crystals, our DFT code's and VASP's mean charges of an element differed by 0.01 e in the median, and by about 0.3 e at most, in perchlorates, where our DFT code's match a calculation with all the electrons."}, "notes": ["Sites are numbered by element in the order of the structure's list, and are given only where an element's atoms differ by 0.05 e or more.", "A Bader charge is not an oxidation state: in a salt it's usually smaller, and in an alloy it also counts how the atoms share the space.", "Our own script averages the atoms' charges, and gives any maximum of the density on a bond between two like atoms of a non-metal or metalloid to those atoms.", "Electrons between the atoms, as in an electride, count as an atom's unless the density has a maximum there.", "The values leave out spin–orbit coupling.", "The remaining notes are on the crystal's structure and ground state.", "r²SCAN puts the magnetic metals Cr, Fe and Co too low in energy beside many of their compounds, so one that has been made can seem unstable, most of all where that element is among its competing phases.", "r²SCAN can give a metal moments that are too large, or that the real one lacks, and can choose the wrong order."], "values": {"mean_charges_e": {"Ti": 1.28, "W": -1.28, "Co": -1.27}, "charges_of_unlike_sites_e": {"Ti1": 1.23, "Ti2": 1.33}, "mean_basin_volumes_Å3": {"Ti": 10.0, "W": 21.2, "Co": 17.1}}, "structure": {"cell": {"a": 3.031, "c": 12.234}, "sites": [["Ti", "2g", 0, 0, 0.134], ["Ti", "2g", 0, 0, 0.3785], ["W", "1c", 0.5, 0.5, 0], ["Co", "1d", 0.5, 0.5, 0.5], ["Co", "2h", 0.5, 0.5, 0.2598]], "relaxed_in": "r²SCAN", "starting_structure": "a calculated one from the Alexandria database"}, "ground_state": {"method": "r²SCAN", "program": "our DFT code", "energy_above_hull_meV_per_atom": 48, "magnetic_order": "ferromagnetic"}, "run_times": {"this_property": ["Our DFT code, r²SCAN single point with Bader charges (8 atoms, 784 k-points, spin-polarised): 68 s on 4 vCPUs (AMD EPYC)."]}}